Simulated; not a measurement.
{"formula": "TiCuAu2", "space_group": "Pmmn", "property": "optical response and colour of a metal", "method": {"name": "r²SCAN", "program": "dft", "known_error": "In our tests on 21 metals, its reflectance near 633 nm missed the measured one by 4 percentage points in the median, but by 19 to 28 in copper, TiN and AuAl₂, and in an earlier test by 38 in VN."}, "notes": ["The spectrum is that of independent particles, without local fields or spin–orbit coupling. The free electrons' damping isn't calculated, but taken as 0.1 eV. The transitions between bands are smeared by 0.1 eV, and their lifetimes, which would smooth peaks and dips, are left out.", "A reflectance is a flat surface's at normal incidence, and the colour is that of its mirror reflection in daylight. They and ε are means over polarisations. The film is free-standing and has that mean ε, and the sunlight is AM1.5G. The sphere is far smaller than the wavelength, and a value for a range is a mean over photon energy. The dip is the lowest clear local minimum from 390 to 750 nm, and its place is only rough.", "r²SCAN puts the filled d bands of Cu and Au too high, so any transitions from them begin too low, in a true metal by some tenths of an eV.", "The lowest plasmon is taken as the first energy at which ε₁ rises through zero with an ε₂ under 2, or under 5 if that zero is sharp. The strongest peak of energy loss can lie far higher. Over 8 eV ε₁ often grazes zero, so the plasmon can be many eV wide, and another zero could have counted. Its energy hasn't been tested against measurement."], "values": {"unscreened_plasma_energy_of_free_electrons_eV": 4.16, "least_unscreened_plasma_energy_over_polarisations_eV": 3.51, "polarisation_of_plasmon_and_onset": "along b", "lowest_plasmon_eV": 11.1, "interband_onset_eV": null, "reflectance_percent": {"450 nm": 47, "550 nm": 46, "633 nm": 49, "650 nm": 51}, "permittivity_at_633_nm": {"ε1": 0.57, "ε2": 16}, "dip_in_reflectance": {"wavelength_nm": 490, "reflectance_percent": 44}, "interband_ε2": {"0.5 eV": 58, "0.75 eV": 34, "1 eV": 32, "1.25 eV": 28, "1.5 eV": 26, "2 eV": 15, "3 eV": 19, "5 eV": 7.3}, "colour_CIELAB": {"L*": 74, "a*": 3, "b*": -1, "C*": 3}, "sunlight_absorbed_by_an_opaque_piece_percent": 44, "daylight_through_a_10_nm_film_percent": 29, "width_of_hyperbolic_range_eV": 0.0, "absorption_of_a_small_sphere_in_water_um2_per_um3": {"400 to 700 nm": 14, "700 to 1350 nm": 5.4}, "mean_interband_ε2_from_800_to_2500_nm": 33}, "structure": {"origin_choice": 2, "cell": {"a": 4.565, "b": 5.88, "c": 4.633}, "sites": [["Ti", "2a", 0.25, 0.25, 0.1713], ["Cu", "2b", 0.25, 0.75, 0.1793], ["Au", "4e", 0.25, 0.5034, 0.6873]], "relaxed_in": "r²SCAN", "starting_structure": "a calculated one from the Alexandria database"}, "ground_state": {"method": "r²SCAN", "program": "dft", "energy_above_hull_meV_per_atom": 60, "magnetic_order": "none"}, "notes_on_the_results": {"notes": ["The free electrons' plasma energy is 4.16 eV (3.5 along a, 5.0 along b and 3.8 along c). The plasmon is given for light polarised along b, where the crystal conducts best. That polarisation's ε₁ first rises through zero at 1.96 eV, but with an ε₂ of 14 that is too damped to count as a plasmon. The lowest zero that is sharp, or has little loss, is the plasmon at 11.10 eV.", "Up to 8 eV, the mean ε₂ of the transitions between bands has local peaks of 22 at 3.6 eV and 8.8 at 5.4 eV. For light polarised along b, the ε₂ of the transitions between bands is already over 1 at 0.3 eV, the lowest energy that is looked at, so no onset is given. A clear window, in which it stays under 1 just above the plasmon, is looked for only where the plasmon lies under 5 eV.", "At 633 nm, depending on the polarisation, it reflects 48% along a, 47% along b and 51% along c, a contrast of 4 points.", "Between 0.5 and 5 eV, a small sphere of it in water absorbs with its most prominent peak at 4.68 eV, where its cross-section for each volume is 71 μm² per μm³ and ε is −2.4 + 5.2i for the polarisation that absorbs most. The sphere's plasmon needs ε₁ near −3.5 and a small ε₂.", "From 0.73 eV to 1.54 eV, ε₁ is negative for one polarisation and positive for another, and that is the widest of several such stretches. But to count as hyperbolic it has to be larger in size than ε₂ in both, and no such range is 0.05 eV wide. Within that stretch it comes nearest at 1.12 eV, where ε is −1.2 + 39i along a, −18 + 26i along b and 12 + 32i along c."]}, "run_times": {"this_property": ["r²SCAN single point with independent-particle optics (8 atoms, 480 k-points, 240-point k-mesh for the optics, 120 bands, k·p interpolation between the k-points): 88 s on 4 vCPUs (Intel Xeon)."]}}